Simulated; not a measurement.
{"formula": "CaNi4SbP2", "space_group": "P4/mmm", "property": "Bader charges", "method": {"name": "r²SCAN, with Bader's analysis of the density", "program": "our DFT code", "known_error": "In our tests on over 100 crystals, our DFT code's and VASP's mean charges of an element differed by 0.01 e in the median, and by about 0.3 e at most, in perchlorates, where our DFT code's match a calculation with all the electrons."}, "notes": ["A Bader charge is not an oxidation state: in a salt it's usually smaller, and in an alloy it also counts how the atoms share the space.", "Our own script averages the atoms' charges, and gives any maximum of the density on a bond between two like atoms of a non-metal or metalloid to those atoms.", "Electrons between the atoms, as in an electride, count as an atom's unless the density has a maximum there.", "The values leave out spin–orbit coupling."], "structure": {"cell": {"a": 3.926, "c": 7.708}, "sites": [["Ca", "1a", 0, 0, 0], ["Ni", "4i", 0, 0.5, 0.2911], ["Sb", "1b", 0, 0, 0.5], ["P", "2h", 0.5, 0.5, 0.1538]], "relaxed_in": "r²SCAN", "starting_structure": "a calculated one from the Alexandria database"}, "values": {"mean_charges_e": {"Ca": 1.38, "Ni": -0.04, "Sb": 0.11, "P": -0.66}, "mean_basin_volumes_Å3": {"Ca": 11.9, "Ni": 13.0, "Sb": 20.5, "P": 17.2}}, "ground_state": {"method": "r²SCAN", "program": "our DFT code", "energy_above_hull_meV_per_atom": 121, "magnetic_order": "none"}, "run_times": {"this_property": ["Our DFT code, r²SCAN single point with Bader charges (8 atoms, 810 k-points): 33 s on 4 vCPUs (Intel Xeon)."]}}